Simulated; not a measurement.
{"formula": "Y6Zn5Ga", "space_group": "Cmmm", "property": "plasma frequency and Fermi velocity", "method": {"name": "r²SCAN", "program": "The DFT code and BoltzTraP2 26.3.1", "known_error": "In our tests on 28 metals, its plasma frequencies missed the measured ones by 13% in the median and were mostly too high, most of all in the magnets Fe and FeSn, at 1.7 and 2.6 times the measured."}, "notes": ["BoltzTraP2 interpolated the bands from 6318 irreducible k-points. The sums over the Fermi surface are at 300 K, without spin–orbit coupling. The plasma frequency is Drude's, unscreened. All electrons are taken to have one mean free path λ, which isn't calculated. Correlations that make electrons heavier are left out."], "structure": {"cell": {"a": 5.043, "b": 15.147, "c": 7.124}, "sites": [["Y", "4k", 0, 0, 0.2503], ["Y", "8n", 0, 0.3334, 0.2493], ["Zn", "2b", 0.5, 0, 0], ["Zn", "4i", 0, 0.167, 0], ["Zn", "4j", 0, 0.1711, 0.5], ["Ga", "2c", 0.5, 0, 0.5]], "relaxed_in": "r²SCAN", "starting_structure": "a calculated one from the Alexandria database"}, "values": {"plasma_frequency_eV": 3.34, "rms_fermi_velocity_1e5_m_per_s": 3.33, "resistivity_times_mean_free_path_1e-16_ohm_m2": 16.6, "lowest_plasma_frequency_eV": 3.21, "highest_plasma_frequency_eV": 3.49, "resistivity_times_mean_free_path_along_best_axis_1e-16_ohm_m2": 15.3, "resistivity_times_mean_free_path_along_worst_axis_1e-16_ohm_m2": 18.2}, "ground_state": {"method": "r²SCAN", "program": "dft", "energy_above_hull_meV_per_atom": 11, "magnetic_order": "none"}, "notes_on_the_results": {"notes": ["The plasma frequency is 3.49 eV along a, 3.30 along c and 3.21 along b, with a root mean square of 3.34. On their own k-mesh, these sums have 0.87 states per eV and atom at the Fermi level.", "The resistivity times λ is 15.3 × 10⁻¹⁶ Ω m² along a, 16.6 along c and 18.2 along b, with a harmonic mean of 16.6."]}, "run_times": {"this_property": ["r²SCAN single point with band energies, 15 runs (12 atoms, 160 k-points): from 10 s (bands at 60 k-points) to 63 s (bands at 1,580 k-points) on 16 vCPUs, summing to 8.0 min.", "BoltzTraP2, band interpolation and Boltzmann transport, 5 runs (12 atoms, 9 bands): from 2 s (60 irreducible k-points) to 39 s (2,290 irreducible k-points) on 4 vCPUs (AMD EPYC), summing to 57 s.", "BoltzTraP2, band interpolation and Boltzmann transport (12 atoms, 9 bands, 6,318 irreducible k-points): 2.0 min on 32 vCPUs (AMD EPYC).", "Together these used 3.3 vCPU-hours."]}}